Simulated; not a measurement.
{"formula": "Sr2CaCu9", "space_group": "R-3m", "property": "electric field gradients and quadrupole couplings", "method": {"name": "r²SCAN", "program": "dft", "known_error": "In our tests on 74 crystals, 83 quadrupole couplings of various elements lay typically 10% from the measured ones, and within 25% four times in five, though small ones can be far off."}, "notes": ["The gradients are for atoms at rest. Vzz is the tensor's principal value of largest size. A coupling is the size of eQVzz/h, for the isotope's tabulated quadrupole moment Q (Stone, IAEA, INDC(NDS)-0833, 2021). A site's number counts its element's sites in the structure's order."], "caution": "Some of these results are doubtful; see the notes after them.", "values": {"sites": {"Sr": {"Vzz_1e21_V_per_m2": -1.53, "asymmetry": 0.0, "isotope": "87Sr", "quadrupole_coupling_size_MHz": 11.3, "highest_NQR_line_MHz": 1.88}, "Ca": {"Vzz_1e21_V_per_m2": 3.34, "asymmetry": 0.0, "isotope": "43Ca", "quadrupole_coupling_size_MHz": 3.29, "highest_NQR_line_MHz": 0.705}, "Cu1": {"Vzz_1e21_V_per_m2": -6.6, "asymmetry": 0.0, "Vzz_axis": "along c", "isotope": "63Cu", "quadrupole_coupling_size_MHz": 35.1, "highest_NQR_line_MHz": 17.6}, "Cu2": {"Vzz_1e21_V_per_m2": -3.27, "asymmetry": 0.0, "Vzz_axis": "along c", "isotope": "63Cu", "quadrupole_coupling_size_MHz": 17.4, "highest_NQR_line_MHz": 8.71}, "Cu3": {"Vzz_1e21_V_per_m2": 4.42, "asymmetry": 0.82, "Vzz_axis": "at right angles to c", "isotope": "63Cu", "quadrupole_coupling_size_MHz": 23.5, "highest_NQR_line_MHz": 13.0}}}, "structure": {"cell": {"a": 5.225, "c": 25.592}, "sites": [["Sr", "6c", 0, 0, 0.1396], ["Ca", "3a", 0, 0, 0], ["Cu", "3b", 0, 0, 0.5], ["Cu", "6c", 0, 0, 0.3314], ["Cu", "18h", 0.1631, 0.8369, 0.4107]], "relaxed_in": "r²SCAN", "starting_structure": "a calculated one from the Alexandria database"}, "ground_state": {"method": "r²SCAN", "program": "dft", "energy_above_hull_meV_per_atom": 81, "magnetic_order": "none"}, "notes_on_the_results": {"notes": ["By Löwdin's projections, Cu1's d orbitals hold 9.77 electrons, and dxy + dx²−y² − (dxz + dyz)/2 − dz² is 0.00, with z along the axis of Vzz; Cu2's d orbitals hold 9.78 electrons, and dxy + dx²−y² − (dxz + dyz)/2 − dz² is +0.02, with z along the axis of Vzz; Cu3's d orbitals hold 9.77 electrons, and dxy + dx²−y² − (dxz + dyz)/2 − dz² is 0.00, with z along the axis of Vzz. These counts move charge from anions to cations, so they compare only between sites with like neighbours, and to about 0.03 electron. A positive imbalance makes Vzz more positive, but uneven p orbitals, which aren't counted, often outweigh it.", "At Sr and Ca, a coarser mesh of k-points may change the gradient by up to a quarter, or by 0.04 × 10²¹ V/m² where it is small.", "Where the asymmetry is near 1, Vzz's sign and axis say little."]}, "run_times": {"this_property": ["r²SCAN single point with electric field gradients (12 atoms, 864 k-points): 10 s on 16 vCPUs (AMD EPYC).", "r²SCAN single point with electric field gradients (12 atoms, 500 k-points): 56 s on 4 vCPUs (Intel Xeon).", "r²SCAN single point (12 atoms, 500 k-points): 72 s on 4 vCPUs (Intel Xeon).", "Together these used 11 vCPU-minutes."]}}